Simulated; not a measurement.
{"formula": "Tl4OBrCl", "space_group": "P2_1/m", "property": "relaxed structure and formation energy", "method": {"name": "r²SCAN+rVV10", "program": "our DFT code"}, "notes": ["A learned potential took the relaxation's first steps, and DFT finished it. No distortion of lower symmetry was looked for, except any that an order of spins or orbitals brings, so the crystal may be unstable against one.", "The values with spin–orbit coupling rest on a further run, with no atom moved. All the others leave it out. In our tests on six compounds, our DFT code and VASP differed by 0.01 eV per atom on average in the coupling's effect on the formation energy.", "The hull is built from a list of measured and predicted phases of these elements, in the same method. Most of those were relaxed by a learned potential and then loosely by DFT, which in a few left the potential's cell as it was.", "Without spin–orbit coupling, which lowers free atoms of Tl, Pb, Bi and Po, the cohesive energy is too high.", "A label such as Tl1 counts that element's sites, in the structure's order.", "Our list of phases has no other structure of this formula, so none was compared.", "The gap in r²SCAN+rVV10 is typically 20 to 30% too narrow, by our tests.", "With spin–orbit coupling a gap in r²SCAN+rVV10 is usually too narrow, so it needn't be nearer the real one than the gap without."], "values": {"formation_energy_eV_per_atom": -0.875, "energy_above_hull_meV_per_atom": 36, "cohesive_energy_eV_per_atom": 3.03, "band_gap_eV": 2.27, "gap_is_direct": false, "least_direct_gap_eV": 2.43, "density_g_per_cm3": 7.67, "volume_Å3_per_atom": 29.34, "magnetic_order": "none", "formation_energy_with_spin_orbit_eV_per_atom": -0.798, "band_gap_with_spin_orbit_eV": 2.13, "least_direct_gap_with_spin_orbit_eV": 2.31, "dimensions_of_bonding": 3, "is_polar": false, "nearest_neighbours_Å": {"Tl–O": 2.32, "Tl–Cl": 3.03, "Tl–Br": 3.23}, "neighbours": {"Tl1": "1 O at 2.37 Å, 3 Cl (1 at 3.03 and 2 at 3.49 Å) and 1 Br at 3.61 Å", "Tl2": "1 O at 2.33 Å, 1 Cl at 3.07 Å (O–Tl–Cl 81°) and 2 Br at 3.64 Å [TlOClBr₂, all to one side, with angles of 81, 84, 106 and 143°; 2 more Br at 3.98 to 4.03 Å]", "Tl3": "1 O at 2.32 Å, 2 Br at 3.23 and 3.25 Å and 2 Cl at 3.35 and 3.37 Å", "O": "4 Tl (2 at 2.32, 1 at 2.33 and 1 at 2.37 Å)", "Br": "7 Tl at 3.23 to 3.64 Å", "Cl": "8 Tl at 3.03 to 3.49 Å"}, "shortest_distances_of_other_pairs_Å": {"Tl–Tl": 3.4}, "lowest_mixture_of_other_formulas": [{"formula": "Tl2O", "space_group": "R-3m", "share_of_atoms": 0.429, "formation_energy_eV_per_atom": -0.68, "structure_is_from": "the Materials Project"}, {"formula": "TlBr", "space_group": "Pm-3m", "share_of_atoms": 0.286, "formation_energy_eV_per_atom": -0.954, "structure_is_from": "the Materials Project"}, {"formula": "TlCl", "space_group": "Pm-3m", "share_of_atoms": 0.286, "formation_energy_eV_per_atom": -1.214, "structure_is_from": "the Materials Project"}], "energy_above_that_mixture_meV_per_atom": 36}, "structure": {"cell": {"a": 7.608, "b": 6.889, "c": 8.133, "beta": 105.51}, "sites": [["Tl", "2e", 0.1121, 0.25, 0.3896], ["Tl", "2e", 0.1469, 0.25, 0.8894], ["Tl", "4f", 0.4928, 0.003, 0.286], ["O", "2e", 0.2978, 0.25, 0.6744], ["Br", "2e", 0.6959, 0.25, 0.0493], ["Cl", "2e", 0.8155, 0.25, 0.5754]], "relaxed_in": "r²SCAN+rVV10", "before_relaxation": {"source": "a calculated one from the Alexandria database", "space_group": "P2_1/m", "cell": {"a": 7.764, "b": 7.151, "c": 8.76, "beta": 106.2}, "sites": [["Tl", "2e", 0.1114, 0.25, 0.4112], ["Tl", "2e", 0.1453, 0.25, 0.874], ["Tl", "4f", 0.4892, 0.0013, 0.2739], ["O", "2e", 0.304, 0.25, 0.6773], ["Br", "2e", 0.6922, 0.25, 0.0492], ["Cl", "2e", 0.8046, 0.25, 0.5761]]}}, "notes_on_the_results": {"notes": ["Through its 1 O, 1 Br and 3 Cl, Tl1 shares edges with 9 Tl, and corners with 12 Tl (Tl–Cl/Br–Tl 64 to 162°). Through its 1 O, 2 Br and 1 Cl, Tl2 shares edges with 5 Tl, and corners with 12 Tl (Tl–Br/Cl–Tl 70 to 150°). Through its 1 O, 2 Br and 2 Cl, Tl3 shares a face with 1 Tl, edges with 6 Tl, and corners with 14 Tl (Tl–Cl/Br–Tl 64 to 150°).", "The formation energy is relative to hcp Tl, O₂ molecules, solid Br₂ and Cl₂ molecules.", "No moments survive from a start with parallel spins.", "The band gap is indirect, from the zone-boundary point k = (0.5, 0, −0.5) to a point near k = (0.18, 0.31, −0.05). The least direct gap lies at a point near k = (0.3, 0.32, −0.11). Here k is in the reciprocal axes of the conventional cell."], "on_the_method": {"known_error": "On compounds with a large volume per atom in our tests, it missed measured formation enthalpies by 0.06 eV per atom and volumes by 1.7% on average. Its competing phases and elements may have used any of our builds. Put on one zero, their energies agreed within 0.13 meV per atom in nine of ten, but about one magnetic run in fifty ended in another state."}}, "run_times": {"relaxation_and_ground_state": ["The learned potential PET-MAD, first guess at the structure, which DFT may not use (14 atoms): 16 s on 4 vCPUs (AMD EPYC).", "Our DFT code, r²SCAN+rVV10 single point, 2 runs (14 atoms): 13 s (18 k-points) and 27 s (24 k-points, spin-polarised) on 4 vCPUs (Intel Xeon).", "Our DFT code, r²SCAN+rVV10 relaxation, 2 runs (14 atoms): 12 s (96 k-points, 2 steps) and 14 s (24 k-points, 9 steps) on 16 vCPUs (Intel Xeon).", "Our DFT code, r²SCAN+rVV10 single point with band energies, 3 runs (14 atoms, 24 k-points): from 15 s (bands at 56 k-points) to 18 s (bands at 81 k-points) on 16 vCPUs (Intel Xeon), summing to 49 s.", "Our DFT code, r²SCAN+rVV10+SOC single point with band energies, 2 runs (14 atoms, 18 k-points): 12 s (bands at 14 k-points) and 19 s (with a search for the band edges over many further k-points) on 16 vCPUs (Intel Xeon).", "Together these used 32 vCPU-minutes."]}}